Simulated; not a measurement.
{"formula": "GeSi2O6", "space_group": "C2/c", "property": "point defect", "of": {"defect": "interstitial Si"}, "method": {"name": "r²SCAN supercell at one k-point, searched from several starting structures in PBEsol, corrected for its size, and set against HSE06's band edges", "program": "VASP 6.6.1, with our DFT code for the band edges and the permittivity, and pydefect 0.10.1 for the correction"}, "notes": ["Charges from +4 to 0 were calculated, in a supercell of 72 atoms whose images lie 10.5 Å apart. There, at one mean-value k-point, away from Γ, VASP relaxed 19 defect structures with PBEsol, and then, with r²SCAN, the best at each charge that the defect held. A relaxation stops, often at its first step in the second functional, once it is predicted to gain under 4 meV more in the first or 8 meV in the second, and that gain is counted. One that runs out of steps may have up to 50 meV left. The size correction (after Kumagai and Oba) uses a static permittivity of 3.7 to 5.1 by axis.", "The remaining notes are on the crystal's structure and ground state.", "The gap in r²SCAN is typically 20 to 30% too narrow, by our tests."], "caution": "Some of these results are doubtful; see the notes after them.", "values": {"stable_charges": null, "transition_levels": null, "formation_energy_with_fermi_level_at_valence_band_top_eV": null, "formation_energy_with_fermi_level_in_mid_gap_eV": null}, "structure": {"cell": {"a": 10.458, "b": 10.718, "c": 5.202, "beta": 120.38}, "sites": [["Ge", "4e", 0, 0.2088, 0.25], ["Si", "8f", 0.2117, 0.4201, 0.2928], ["O", "8f", 0.1145, 0.1161, 0.5543], ["O", "8f", 0.1092, 0.297, 0.1539], ["O", "8f", 0.1745, 0.4807, 0.5319]], "relaxed_in": "r²SCAN", "starting_structure": "a calculated one from the Alexandria database"}, "ground_state": {"method": "r²SCAN", "program": "our DFT code", "energy_above_hull_meV_per_atom": 42, "magnetic_order": "none"}, "notes_on_the_results": {"notes": ["The band edges are HSE06's, by our DFT code, 6.6 eV apart. Aligned by the mean electrostatic potential, HSE06's valence-band top lies 0.87 eV below r²SCAN's, and its conduction-band bottom 0.35 eV above r²SCAN's, whose gap is 5.41 eV with the supercell's settings. Unless it is said below, a deep level stays put while those edges move, so its depth changes by that edge's shift.", "The defect's levels aren't settled, since at a charge of +4 the whole cell rearranged. Started from the same rearrangement, the perfect supercell gains nothing that matters in PBEsol, so the rearrangement is the defect's own, and reaches too far for this cell.", "The study goes on without counting those runs of the defect, so none of the numbers below is settled. As the Fermi level rises through the gap, the defect's charge goes from +3 to +1, then 0. (+3/+1) lies 1.17 eV above the valence-band top and 5.46 eV below the conduction-band bottom. It takes more than one electron at once (negative U), and there the charge +2 lies 1.04 eV higher. (+1/0) lies 4.25 eV above the valence-band top and 2.38 eV below the conduction-band bottom.", "At a charge of +1, with one unpaired electron and 56% of the atoms' spin on one Si, it has 3 O at 1.60 to 1.69 Å, and one Ge atom has moved 2.1 Å away from it. At a charge of +3, with one unpaired electron and 66% of the atoms' spin on one Ge and one O, it has 4 O at 1.58 to 1.82 Å, and one Ge atom has moved 1.2 Å away from it. At a charge of 0, it has 3 O at 1.66 to 1.86 Å, and one Ge atom has moved 1.7 Å away from it.", "Formation energy, not settled: 3.87 eV with the Fermi level in mid-gap (−1.79 eV at the valence-band top and 4.80 eV at the conduction-band bottom), under the conditions of growth that favour the defect most, with a chemical potential, counted from the element at 0 K, of −3.61 eV for Si, in equilibrium with elemental Ge, solid GeO₂ from the Materials Project and solid SiO₂ from the Materials Project. Under the conditions that favour it least, it costs 3.25 eV more. Where the energy is below zero, the defect would form until it had moved the Fermi level. These energies put the crystal 42 meV per atom above its competing phases of other formulas, so it is taken as level with them, which narrows the chemical potentials' range or fixes them.", "At a charge of 0 the defect can capture a hole from the valence-band top, which frees 4.25 eV. Its luminescence isn't settled, since its levels aren't, so these numbers are only for information. The atoms then move, by 5.2 amu^½ Å in mass-weighted distance, and give 1.66 eV to phonons, so the emission peaks at 2.59 eV. Of that relaxation, 0.42 eV is the correction for the cell's size, mostly for the ions' polarisation beyond it. The motion and its forces are only those within the cell. By the forces that set off that motion, the phonons' mean energy is 71 meV, and so the Huang–Rhys factor is 23. That makes the band 0.81 eV wide at half its height in the cold, and 0.86 eV at 300 K. The two states' parabolas cross 1.0 eV up, which is the classical barrier to capture without light. Any error in HSE06's gap passes into these energies.", "At a charge of +4, +2 and 0 at least one starting structure didn't settle, or rearranged the whole cell, and is left out. No run was made at a negative charge, since the search stops where PBEsol shows no level of the defect's own for more electrons, so such a state isn't ruled out.", "These further numbers aren't settled. Another state at a charge of +4 isn't counted, since the whole cell rearranged. If it is counted, then by r²SCAN's own states, at +4, +3, +2, +1 and 0, (+4/+3) lies 0.10 eV above the valence-band top.", "Each charge's spin was chosen at a k-point that splits degenerate levels, and in PBEsol unless another came close there, so a higher one may be the true one. Only its likeliest places were calculated, so a lower one may have been missed. At a charge of +1 it has pushed one Ge so far that it may have taken that atom's site, and left that atom as the interstitial. The two may then cost less apart. Only the nearest neighbours are listed, so longer bonds may be left out.", "The remaining notes are on the crystal's structure and ground state.", "The crystal's relaxation moved far from the starting structure."], "on_the_method": {"known_error": "This sort of defect wasn't checked systematically, but donors' levels deeper than 0.1 eV were 0.4 eV from measured ones on average, and anion vacancies' 0.6 eV; formation energies were 0.5 eV off for Schottky and Frenkel pairs, nearly all in halides, and a like calculation of neutral oxygen vacancies was 0.8 eV off."}}, "run_times": {"this_property": ["Our DFT code, r²SCAN single point (18 atoms, 45 k-points): 8 s on 4 vCPUs (Intel Xeon 6975P-C).", "Our DFT code, HSE06 single point (18 atoms, 24 k-points): 36 s on 16 vCPUs (AMD EPYC).", "Our DFT code, r²SCAN single point with band energies (18 atoms, 90 k-points, bands at 4 k-points): 16 s on 4 vCPUs (AMD EPYC).", "Our DFT code, r²SCAN DFPT Γ-point phonons, permittivity and Born charges with their ground state (18 atoms, 45 k-points, further k-points of its own for the field's response): 29 s on 16 vCPUs (AMD EPYC).", "pydefect, finite-size charge corrections, 21 runs: 2 to 3 s each on 4 vCPUs (Intel Xeon), summing to 45 s.", "Its runs, timed or not, include those on the perfect crystal, and any on an element, but not those behind its hull of competing phases."]}}